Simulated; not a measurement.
{"material": "amorphous SiO₂/largely crystalline HfO₂ with an oxide layer of 50% Be and 50% Tm", "family": "dipole layers between amorphous silica and largely crystalline hafnia", "design": {"dopant": "Be", "codopant": "Tm", "share": 50}, "added_cations_1e14_per_cm2": {"Be": 3.63, "Tm": 3.63}, "method": "Learned potentials made this structure. NEP89 quenched the two films, and PET-MAD relaxed them, and then, with every mass set to 25 u, melted the middle of the stack at 5000 K, held it at 3200 K for 4.5 ps, cooled it to 1400 K in 9 ps and then to 100 K, and relaxed it. r²SCAN in our DFT code at 500 eV (PAW, Γ point, dipole correction) then relaxed it for up to 12 steps, towards 0.12 eV/Å. Atoms tagged 0 stayed where the potentials put them, and those tagged 2 moved as one body. The undoped stacks' and crystalline oxides' values were calculated beforehand in our DFT code, with the same PAW files. A threshold shift is the vacuum step of a blank, which is the same stack with a layer of HfO₂, less this stack's. The learned potential is poor for open 4f shells, so it melted Lu in place of Tm, and only the DFT relaxation tells the two apart. There Tm is trivalent, with its 4f electrons held in the core, so their levels are left out of the gap.", "check_against_measurements": "This method missed its check: for six elements, differences between mean shifts were 0.32 V off, where 0.25 was allowed and predicting no change gives 0.44. That supports a large change's direction, and not its size. The other quantities are unchecked. No measured shift was compared for Be. No measured shift was compared for Tm.", "limits": "There is no silicon channel, gate metal or fixed charge, and the layer was put at the interface by hand. The potentials have no explicit long-range electrostatics. PET-MAD's energies favour large dipoles more than r²SCAN's do, so it probably exaggerates differences between layers. The slab's free faces can set its gap. The melt's height is fixed by an assumed volume for each oxide, which the added thickness mostly repeats.", "note": "This is one small glass. Its step scatters from glass to glass by 0.6 to 1.2 V, depending on the layer, so only the mean of many is a prediction. A state's shares are as our DFT code divides it among the atoms, and another division would give other shares.", "caution": "Some of these results are doubtful; see the notes after them.", "zero_of_the_shifts": "The blank only adds HfO₂ to HfO₂, which should shift nothing, yet its vacuum step lies 0.26 ± 0.05 V from that of the stack with no layer, for an unknown cause. So the zero of these shifts is unsure by about that much, and those from the blank were mostly more negative than the measured ones. This layer's mean shift is negative from the blank and positive from the stack with no layer, so the calculation doesn't show which way it moves a threshold.", "threshold_shift_of_all_cells_V": {"mean": -0.06, "standard_error": 0.083, "cells": 127, "mean_from_the_stack_with_no_layer": 0.203}, "r2SCAN": {"vacuum_step_hafnia_less_silica_eV": -1.39, "slab_gap_eV": 3.369, "highest_filled_state_shares": {"O": 0.95, "Si": 0.04, "Hf": 0.0, "Tm": 0.01, "Be": 0.0}, "lowest_empty_state_shares": {"O": 0.41, "Si": 0.01, "Hf": 0.59, "Tm": 0.0, "Be": 0.0}, "threshold_shift_V": 0.421, "largest_force_left_eV_per_angstrom": 0.548, "dopants": {"Be": {"effective_coordination_number": 3.1, "oxygen_bond_angstrom": 1.585, "share_of_its_oxygens_on_Si": 0.42, "share_of_its_oxygens_on_Hf": 0.5}, "Tm": {"effective_coordination_number": 4.61, "oxygen_bond_angstrom": 2.205, "share_of_its_oxygens_on_Si": 0.45, "share_of_its_oxygens_on_Hf": 0.64}}, "Si_O_Si_bridges": 41, "oxygens_on_one_Si": 16, "O_O_bonds": 0}, "structure_from_the_learned_potentials": {"cell_angstrom": [10.5, 10.5, 29.0], "elements": "O O O Si O O Si O O Si Si Si O O Si Si O Si O Si O Si Si Si O O Si O Si O O O Si Si O O Si O O Si O O Si O O O O O O O O O O Si O Si Si O O Si O O O O O O O O Si O O O O Hf Hf O O O O O O O O Hf Hf O O Hf O O O Hf O O O O Hf Hf O O O O Hf O Hf O O O Hf O Hf Hf O O O O O Hf Hf Hf O O O Hf Hf O O Hf O Hf O O O Hf O Hf O O O O Hf O Hf O Tm O O O Be O O O O O Be Be Tm Be Tm Tm O O", "tags": "011011110011110001000010000011011101011110111101000011001110011110001010212112212221211212111111112222111222212212111221122122111222221121122211111111111111111111", "positions_angstrom": [[9.99, 1.163, 5.622], [6.71, 1.834, 10.807], [1.055, 7.207, 11.176], [6.334, 0.602, 7.412], [9.897, 8.66, 9.618], [6.95, 6.096, 12.819], [8.183, 2.427, 11.192], [10.05, 9.986, 11.998], [8.33, 4.993, 8.115], [7.31, 4.896, 9.379], [0.261, 1.76, 9.582], [4.823, 8.59, 10.256], [7.755, 10.003, 11.04], [2.526, 5.162, 10.758], [10.016, 8.405, 8.003], [2.273, 7.023, 7.233], [2.165, 5.665, 6.334], [7.102, 7.023, 11.557], [5.89, 4.426, 8.699], [10.462, 2.546, 6.412], [2.137, 4.033, 8.404], [7.879, 7.685, 6.189], [1.936, 4.858, 14.451], [8.198, 4.75, 6.498], [9.816, 9.944, 7.502], [5.176, 10.099, 6.86], [4.969, 8.501, 7.082], [7.59, 0.715, 6.394], [3.566, 3.89, 19.653], [7.116, 6.266, 10.112], [8.616, 7.689, 7.627], [10.228, 7.36, 13.646], [0.521, 6.513, 12.557], [9.115, 9.115, 10.975], [2.608, 6.528, 8.758], [8.16, 4.016, 10.57], [9.007, 10.452, 6.177], [1.44, 5.713, 15.771], [0.956, 3.638, 14.003], [6.569, 0.287, 10.312], [1.531, 1.526, 12.496], [3.49, 7.952, 6.638], [2.411, 6.756, 10.381], [8.551, 7.754, 11.624], [9.271, 1.698, 10.244], [4.865, 5.915, 16.768], [8.546, 9.016, 5.426], [1.065, 2.913, 10.374], [6.987, 0.029, 8.777], [0.841, 7.789, 7.282], [8.214, 6.169, 5.655], [1.482, 3.083, 6.051], [3.427, 7.956, 10.738], [1.241, 2.005, 14.018], [6.249, 7.796, 6.344], [5.566, 3.624, 7.3], [1.46, 4.359, 9.8], [5.873, 8.02, 11.326], [1.068, 0.424, 10.159], [2.477, 4.132, 6.819], [10.492, 2.224, 7.994], [3.443, 4.401, 14.747], [5.054, 10.208, 10.467], [1.808, 9.52, 12.807], [1.898, 5.97, 13.274], [5.664, 2.043, 7.612], [4.088, 3.887, 6.672], [4.992, 8.235, 8.671], [1.145, 0.072, 11.813], [6.736, 4.058, 6.251], [0.061, 5.144, 9.69], [9.41, 3.754, 6.068], [3.568, 0.416, 21.561], [8.914, 0.365, 19.292], [2.156, 5.673, 22.046], [3.583, 3.71, 17.945], [1.954, 0.47, 18.014], [8.777, 2.174, 23.525], [8.779, 9.17, 23.526], [4.591, 2.462, 19.812], [1.041, 0.424, 21.76], [6.292, 3.925, 21.761], [0.719, 9.174, 23.572], [6.217, 5.856, 18.406], [10.072, 0.423, 23.152], [4.876, 8.797, 16.354], [2.57, 9.161, 19.87], [2.157, 9.173, 22.046], [4.653, 5.278, 19.616], [8.778, 5.675, 23.528], [9.395, 3.687, 16.24], [0.319, 3.832, 19.658], [7.502, 1.846, 19.894], [7.437, 0.341, 17.678], [7.473, 6.02, 19.935], [8.094, 1.216, 15.231], [3.434, 7.106, 19.511], [4.604, 3.994, 16.273], [8.82, 7.418, 21.568], [3.527, 9.171, 23.519], [8.82, 0.419, 21.569], [0.718, 2.174, 23.573], [0.994, 9.116, 17.881], [8.752, 9.086, 15.659], [10.316, 5.45, 16.973], [6.293, 0.426, 21.76], [3.567, 3.92, 21.562], [1.039, 3.923, 21.758], [4.82, 7.423, 23.147], [0.933, 3.882, 17.805], [7.408, 9.174, 22.053], [2.155, 2.174, 22.045], [7.622, 9.164, 19.844], [5.966, 2.174, 23.574], [6.72, 4.155, 14.958], [6.707, 3.929, 17.907], [10.04, 7.565, 17.548], [4.82, 0.422, 23.146], [10.072, 3.923, 23.152], [7.534, 2.915, 16.122], [5.602, 2.183, 16.57], [1.042, 7.422, 21.759], [6.293, 7.425, 21.762], [6.045, 1.944, 18.582], [4.82, 3.923, 23.146], [5.967, 5.673, 23.574], [5.184, 7.722, 18.929], [6.103, 9.139, 17.769], [2.348, 7.47, 17.913], [7.407, 2.174, 22.052], [3.525, 2.171, 23.516], [3.527, 5.674, 23.517], [0.72, 5.672, 23.572], [10.072, 7.422, 23.151], [9.922, 5.29, 12.259], [8.877, 7.499, 19.374], [3.569, 7.419, 21.561], [2.229, 2.582, 19.938], [10.179, 9.188, 19.52], [8.817, 3.922, 21.569], [7.408, 5.674, 22.054], [5.967, 9.176, 23.573], [3.245, 0.638, 19.477], [9.889, 5.53, 19.058], [0.169, 9.271, 14.344], [1.541, 8.895, 15.921], [4.978, 0.139, 18.691], [10.367, 1.146, 14.368], [9.636, 4.884, 10.826], [10.081, 2.065, 19.25], [9.916, 0.181, 17.328], [7.492, 7.527, 17.701], [8.823, 6.244, 15.811], [8.518, 2.459, 12.756], [8.573, 0.001, 16.302], [8.741, 7.72, 16.424], [0.699, 1.928, 16.961], [8.924, 1.545, 13.969], [3.251, 7.519, 16.015], [8.392, 5.294, 14.001], [2.271, 5.259, 19.923], [2.097, 1.794, 15.351]]}, "structure_after_r2SCAN": {"cell_angstrom": [10.5, 10.5, 29.0], "elements": "O O O Si O O Si O O Si Si Si O O Si Si O Si O Si O Si Si Si O O Si O Si O O O Si Si O O Si O O Si O O Si O O O O O O O O O O Si O Si Si O O Si O O O O O O O O Si O O O O Hf Hf O O O O O O O O Hf Hf O O Hf O O O Hf O O O O Hf Hf O O O O Hf O Hf O O O Hf O Hf Hf O O O O O Hf Hf Hf O O O Hf Hf O O Hf O Hf O O O Hf O Hf O O O O Hf O Hf O Tm O O O Be O O O O O Be Be Tm Be Tm Tm O O", "tags": "011011110011110001000010000011011101011110111101000011001110011110001010212112212221211212111111112222111222212212111221122122111222221121122211111111111111111111", "positions_angstrom": [[9.99, 1.163, 5.622], [6.746, 1.797, 10.852], [0.986, 7.181, 11.004], [6.334, 0.602, 7.412], [9.874, 8.682, 9.611], [6.938, 5.961, 12.722], [8.239, 2.376, 11.157], [10.071, 10.027, 11.967], [8.33, 4.993, 8.115], [7.31, 4.896, 9.379], [0.295, 1.707, 9.546], [4.833, 8.55, 10.267], [7.756, 9.991, 11.054], [2.516, 5.126, 10.749], [10.016, 8.405, 8.003], [2.273, 7.023, 7.233], [2.165, 5.665, 6.334], [7.123, 6.985, 11.553], [5.89, 4.426, 8.699], [10.462, 2.546, 6.412], [2.137, 4.033, 8.404], [7.879, 7.685, 6.189], [1.965, 4.806, 14.065], [8.198, 4.75, 6.498], [9.816, 9.944, 7.502], [5.176, 10.099, 6.86], [4.969, 8.501, 7.082], [7.59, 0.715, 6.394], [3.548, 3.303, 19.273], [7.176, 6.28, 10.079], [8.616, 7.689, 7.627], [10.223, 7.435, 13.484], [0.444, 6.555, 12.415], [9.11, 9.11, 10.982], [2.608, 6.528, 8.758], [8.158, 3.977, 10.556], [9.007, 10.452, 6.177], [1.344, 5.329, 15.484], [1.167, 3.529, 13.489], [6.569, 0.258, 10.323], [1.825, 1.325, 12.35], [3.49, 7.952, 6.638], [2.411, 6.723, 10.363], [8.554, 7.742, 11.615], [9.294, 1.648, 10.19], [4.836, 5.174, 16.515], [8.546, 9.016, 5.426], [1.108, 2.836, 10.366], [6.987, 0.029, 8.777], [0.841, 7.789, 7.282], [8.214, 6.169, 5.655], [1.482, 3.083, 6.051], [3.444, 7.898, 10.754], [1.607, 1.995, 13.788], [6.249, 7.796, 6.344], [5.566, 3.624, 7.3], [1.458, 4.301, 9.803], [5.888, 7.978, 11.329], [1.094, 0.344, 10.064], [2.477, 4.132, 6.819], [10.492, 2.224, 7.994], [3.527, 4.631, 14.358], [5.057, 10.174, 10.483], [1.815, 9.336, 12.669], [1.863, 6.084, 13.106], [5.664, 2.043, 7.612], [4.088, 3.887, 6.672], [4.992, 8.235, 8.671], [1.213, -0.066, 11.7], [6.736, 4.058, 6.251], [0.05, 5.046, 9.636], [9.41, 3.754, 6.068], [3.588, -0.151, 21.177], [9.0, -0.157, 18.938], [2.176, 5.105, 21.662], [3.43, 3.125, 17.583], [2.127, -0.104, 17.599], [8.796, 1.607, 23.141], [8.798, 8.603, 23.142], [4.62, 1.9, 19.395], [1.06, -0.144, 21.376], [6.312, 3.357, 21.377], [0.738, 8.606, 23.188], [6.252, 5.215, 18.014], [10.092, -0.145, 22.768], [4.999, 8.168, 16.001], [2.585, 8.599, 19.473], [2.176, 8.605, 21.662], [4.665, 4.657, 19.229], [8.797, 5.107, 23.144], [9.181, 3.422, 15.579], [0.301, 3.35, 19.276], [7.564, 1.29, 19.571], [7.526, -0.094, 17.328], [7.477, 5.457, 19.582], [8.347, 0.811, 14.91], [3.514, 6.5, 19.118], [4.279, 3.332, 15.817], [8.84, 6.85, 21.184], [3.546, 8.603, 23.135], [8.84, -0.149, 21.185], [0.738, 1.606, 23.189], [1.123, 8.524, 17.592], [8.616, 8.683, 15.452], [10.208, 5.001, 16.558], [6.312, -0.142, 21.376], [3.587, 3.353, 21.178], [1.059, 3.355, 21.374], [4.84, 6.855, 22.763], [0.744, 3.374, 17.364], [7.428, 8.607, 21.669], [2.174, 1.607, 21.661], [7.636, 8.626, 19.429], [5.986, 1.606, 23.19], [6.481, 3.611, 14.579], [6.945, 3.303, 17.614], [10.071, 7.084, 17.185], [4.839, -0.145, 22.762], [10.092, 3.355, 22.768], [7.408, 2.433, 15.722], [5.518, 1.695, 16.253], [1.061, 6.855, 21.375], [6.313, 6.857, 21.378], [6.138, 1.394, 18.234], [4.84, 3.355, 22.762], [5.986, 5.105, 23.19], [5.249, 7.129, 18.55], [6.217, 8.552, 17.401], [2.439, 6.886, 17.54], [7.426, 1.607, 21.668], [3.545, 1.604, 23.132], [3.547, 5.107, 23.133], [0.74, 5.104, 23.188], [10.092, 6.855, 22.767], [9.906, 5.274, 12.18], [8.881, 6.954, 19.009], [3.589, 6.851, 21.177], [2.244, 2.007, 19.552], [10.218, 8.665, 19.175], [8.837, 3.354, 21.185], [7.427, 5.106, 21.67], [5.986, 8.608, 23.189], [3.359, 0.067, 19.102], [9.874, 5.038, 18.691], [0.226, 9.172, 14.306], [1.694, 8.423, 15.642], [5.083, -0.44, 18.324], [10.79, 1.184, 14.406], [9.62, 4.852, 10.762], [10.165, 1.521, 18.886], [10.07, -0.317, 16.923], [7.524, 6.887, 17.352], [8.826, 5.893, 15.359], [8.715, 2.454, 12.71], [8.598, -0.406, 16.041], [8.743, 7.288, 16.05], [0.938, 1.387, 16.686], [9.288, 1.501, 13.906], [3.371, 6.897, 15.597], [8.243, 4.739, 13.739], [2.258, 4.664, 19.534], [2.622, 2.056, 15.075]]}, "notes_on_the_results": {"known_limit": "Where our DFT code holds a lanthanide's 4f shell in the core, it uses pslibrary's PAW files with an added f projector. That projector was set by agreement with VASP, so a repeat in VASP isn't wholly independent. "}, "run_times": ["melt and quench of 2 cells with the learned potential PET-MAD, 64 runs (162 atoms): 2,083 to 5,245 s each on 4 vCPUs (AMD EPYC, Intel Xeon).", "r²SCAN relaxation in our DFT code, 128 runs (162 atoms): 116 to 1,040 s each on 16 vCPUs (AMD EPYC, Intel Xeon).", "HSE06 single point in our DFT code, 4 runs (162 atoms): 441 to 1,067 s each on 16 vCPUs (AMD EPYC, Intel Xeon)."]}